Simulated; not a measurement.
{"formula": "BaPd6In12", "space_group": "R-3m", "property": "relaxed structure and formation energy", "method": {"name": "r²SCAN", "program": "dft", "known_error": "On alloys and other crystals with few anions or none in our tests, it missed measured formation enthalpies by 0.05 eV per atom and volumes by 1.5% on average. Its competing phases and elements may have used any of our builds. Put on one zero, their energies agreed within 0.13 meV per atom in nine of ten, but about one magnetic run in fifty ended in another state."}, "notes": ["A learned potential took the relaxation's first steps, and DFT finished it. No distortion of lower symmetry was looked for, except any that an order of spins or orbitals brings, so the crystal may be unstable against one.", "The hull is built from a list of measured and predicted phases of these elements, in the same method. Most of those were relaxed by a learned potential and then loosely by DFT, which in a few left the potential's cell as it was.", "In our tests the cohesive energies of 22 transition metals missed by 0.4 eV per atom on average, and a compound carries its elements' errors in proportion.", "The states at the Fermi level are averaged over about 0.1 eV.", "A label such as In1 counts that element's sites, in the structure's order.", "The formation energy is relative to bcc Ba, fcc Pd (ferromagnetic in r²SCAN, unlike the real metal; the moments lower that metal by about 10 meV per Pd atom) and tetragonal In.", "Our list of phases has no other structure of this formula, so none was compared."], "values": {"formation_energy_eV_per_atom": -0.488, "energy_above_hull_meV_per_atom": 70, "cohesive_energy_eV_per_atom": 3.4, "band_gap_eV": 0.0, "states_at_fermi_level_per_eV_per_atom": 0.41, "unenhanced_sommerfeld_coefficient_mJ_per_K2_per_mol_of_atoms": 0.97, "density_g_per_cm3": 8.41, "volume_Å3_per_atom": 22.38, "magnetic_order": "none", "dimensions_of_bonding": 3, "is_polar": false, "nearest_neighbours_Å": {"Pd–In": 2.71, "Ba–In": 3.66}, "neighbours": {"Ba": "18 In (6 at 3.66 and 12 at 4.19 Å) and 6 Pd at 4.18 Å", "Pd": "8 In (7 at 2.71 to 2.82 and 1 at 3.28 Å), 2 Pd at 3.49 Å and 1 Ba at 4.18 Å", "In1": "4 Pd (2 at 2.72 and 2 at 2.82 Å), 7 In at 2.95 to 3.64 Å and 2 Ba at 4.19 Å", "In2": "4 Pd (1 at 2.71, 2 at 2.79 and 1 at 3.28 Å), 9 In at 3.09 to 3.71 Å and 1 Ba at 3.66 Å"}, "lowest_mixture_of_other_formulas": [{"formula": "Pd2In3", "space_group": "P-3m1", "share_of_atoms": 0.789, "formation_energy_eV_per_atom": -0.556, "structure_is_from": "the Materials Project"}, {"formula": "BaIn4", "space_group": "I4/mmm", "share_of_atoms": 0.132, "formation_energy_eV_per_atom": -0.513, "structure_is_from": "the Materials Project"}, {"formula": "BaIn2", "space_group": "Imma", "share_of_atoms": 0.079, "formation_energy_eV_per_atom": -0.655, "structure_is_from": "the Materials Project"}], "energy_above_that_mixture_meV_per_atom": 70}, "structure": {"cell": {"a": 12.441, "c": 9.515}, "sites": [["Ba", "3a", 0, 0, 0], ["Pd", "18h", 0.1426, 0.8574, 0.5863], ["In", "18g", 0.3813, 0, 0.5], ["In", "18h", 0.0864, 0.9136, 0.3311]], "relaxed_in": "r²SCAN", "before_relaxation": {"source": "a calculated one from the Alexandria database", "space_group": "R-3m", "cell": {"a": 12.561, "c": 9.609}, "sites": [["Ba", "3a", 0, 0, 0], ["Pd", "18h", 0.1433, 0.8567, 0.5864], ["In", "18g", 0.3816, 0, 0.5], ["In", "18h", 0.0865, 0.9135, 0.3314]]}}, "notes_on_the_results": {"notes": ["No lower state came from starting with parallel or opposed spins."]}, "run_times": {"relaxation_and_ground_state": ["The learned potential PET-MAD, first guess at the structure, which DFT may not use (19 atoms): 13 s on 4 vCPUs (AMD EPYC).", "r²SCAN single point, 2 runs (19 atoms): 12 s (100 k-points, light settings) and 29 s (3×3×3 k-mesh, spin-polarised) on 4 vCPUs.", "r²SCAN single point, 9 runs: from 14 s to 42 s (both of those: 19 atoms, 100 k-points, spin-polarised, light settings) on 16 vCPUs (Intel Xeon), summing to 3.7 min.", "r²SCAN relaxation (19 atoms, 100 k-points, 5 steps): 18 s on 16 vCPUs (Intel Xeon).", "r²SCAN single point with band energies (19 atoms, 100 k-points, bands at 82 k-points): 41 s on 16 vCPUs (Intel Xeon).", "Together these used 79 vCPU-minutes."]}}